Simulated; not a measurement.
{"series": "Guests making the same hops into vacancies of amorphous WSi₂, in which only the guest changes", "guest": "B", "host": "amorphous WSi₂", "what": "One B atom on a site of W, hopping into a vacancy of that site's element beside it. A real glass needn't diffuse by vacancies, which can close up, above all when it's warm.", "method": "Plane-wave PAW DFT in our DFT code, in neutral cells at the host's own lattice, with a Gaussian smearing of 0.1 eV and no vibrational terms. r²SCAN relaxed the atoms to about 0.025 eV/Å, and ran climbing-image elastic bands to 0.06, at the one k-point (¼, ¼, ¼) and without the program's default test that a top has only one unstable direction. Its energies are single points with a search for lower electronic states, on a shifted 2×2×2 mesh, with a smooth cutoff centred on 510 eV, and are extrapolated to no smearing. PBEsol and RPBE have the same structures, scaled to the host's volume in that functional, with no relaxation or search of their own, so a very low barrier can come out negative. They start from r²SCAN's state, or for a foreign guest from V to Ni afresh, with a moment on it.", "search": "The learned potential PET-MAD-S 1.6 tried 24 random vacancies, each with up to three of its nearest like atoms. 23 stayed open at both ends of a hop with a barrier, and each took its easiest such hop. r²SCAN ran 12 of them for the host's own atom, and these are among those that it confirmed. So they aren't a fair sample of all its sites, and probably favour that atom over a guest. A guest starts from that atom's band. The potential also relaxed three bowed paths for it, and r²SCAN ran the lowest that went another way, if that was about as low. Other neighbours' hops, and the vacancy's way back round the guest, weren't tried.", "definitions": "The substitution energy is that of exchanging a host atom for the guest, with both elements as reservoirs. It and the binding count from any lower state to which the host relaxed once its atom was put back (host_settled_by_eV). A vacancy's formation energy is against its own element too. The binding is positive where the guest makes the vacancy cheaper to form. The barrier is the path's top over its start. The activation over the host's own atom is the guest's barrier, less that atom's on the same hop and less the binding. An element's reference is its crystal, relaxed in each functional: α-rhombohedral B; body-centred cubic W. A rate is (kT/h) exp(−barrier/kT), with that prefactor assumed, for a guest that is already at the start. It ignores the hop back, and so is no rate of diffusion. Neighbours lie within 0.45 Å of the sum of the two covalent radii. Charges and volumes are Bader's, and are null where the program warned of unstable basins at or beside the guest, and for Be, whose charges proved erratic. Moments are Hirshfeld's, and in a host that is otherwise no magnet a small one on the cell alone may be an artefact. atoms_near lists those within 3.6 Å of the guest, by their x, y and z from it in Å. band is at the one k-point, and gives each image's distance of the guest from its start in Å, and its energy in eV. Of the other bands, an unfinished one was usually stopped as too high, so its top is no saddle, and one to no well ends under 0.05 eV below its top. band's_warnings are the program's own codes. estimated_change_at_a_relaxed_volume_eV comes from the pressures and the bulk modulus, and isn't included in any value.", "lab_check": "This sort of host hasn't been checked. In metallic glasses, changes between guests in the main method's mean activation over the host's own atom missed those in measured activation energies of diffusion by 105% of their size.", "known_errors": "Sites differ, and one guest's barriers in one host scatter by a median 60% of their mean. A missed path leaves a barrier too high. Twice as many bowed paths from another seed moved 48 barriers by a mean of 0.000 eV (0.0% of their mean size). Going from the one k-point to the mesh moved 1309 barriers of voids and vacancies by a mean of 0.05 eV (5% of their mean size), and a 3×3×3 mesh then moved 16 voids' barriers by a mean of 0.02 eV (1% of their mean size). VASP's r²SCAN, on the same structures, differed from 23 barriers by a mean of 0.005 eV (0.5% of their mean size). The test of a top's order left 13 voids' barriers unchanged, 12 of them in metallic glasses. Three more, in trial cells of nitrides, gave no comparison, as the repeat found a lower start. No larger cell was tried.", "the_host": {"cells": "3 periodic cells with no surface, chosen from four or five for a low energy and no strong Bragg peak, though so small a cell can be partly ordered or demixed. Learned potentials quenched them from the melt (NEP89, under 1 GPa, at about 2 and 10 K/ps). The learned PET-MAD-S 1.6 annealed each briefly and kept whichever of 580 or more local disturbances, swaps of unlike atoms among them, lowered it, and r²SCAN relaxed it to about zero stress. Such a glass can still settle further, and a deposited film can be more porous, less pure or crystalline.", "atoms_in_a_cell": {"Si": 72, "W": 36}, "in_r²SCAN_without_spin": {"density_g_cm3": 9.02, "one_cell's_rough_bulk_modulus_GPa": 180, "states_at_the_Fermi_level_per_eV_and_atom": 0.32, "mean_Bader_charges_e": {"Si": -0.1, "W": 0.2}}}, "over_the_hops": {"on_W_sites": {"substitution_energy_eV": {"count": 4, "mean": {"r²SCAN": 1.83, "PBEsol": 1.87, "RPBE": 1.74}, "r²SCAN's_range": [1.15, 2.61], "r²SCAN's_standard_error": 0.39, "methods'_agreement_beyond_0.05_eV": {"on_each_member's_sign": {"agree": 4, "disagree": 0}, "on_each_pair's_order": {"agree": 4, "disagree": 1, "too_close_to_tell": 1}}}, "binding_to_the_vacancy_eV": {"count": 1, "mean": {"r²SCAN": 0.41, "PBEsol": 0.28, "RPBE": 0.33}, "methods'_agreement_beyond_0.05_eV": {"on_each_member's_sign": {"agree": 1, "disagree": 0}}}, "barrier_eV": {"count": 4, "mean": {"r²SCAN": 1.09, "PBEsol": 1.06, "RPBE": 1.01}, "r²SCAN's_range": [0.39, 1.57], "r²SCAN's_standard_error": 0.25, "methods'_agreement_beyond_0.05_eV": {"on_each_member's_sign": {"agree": 4, "disagree": 0}, "on_each_pair's_order": {"agree": 5, "disagree": 1}}}, "activation_over_the_host's_own_atom_eV": {"count": 1, "mean": {"r²SCAN": -0.77, "PBEsol": -0.82, "RPBE": -0.81}, "methods'_agreement_beyond_0.05_eV": {"on_each_member's_sign": {"agree": 1, "disagree": 0}}}}}, "hops": [{"hop": 1, "cell": 1, "between_sites_of": "W", "no_binding": "The guest's places with and without the vacancy are 1.2 Å apart, so the difference between two sites might count as binding.", "doubts": ["At the start, the guest lies over 1 Å from its place in the hop of the host's own atom.", "Some of these results are doubtful; see the notes after them."], "barrier_eV": {"r²SCAN": 1.57, "PBEsol": 1.3, "RPBE": 1.42}, "end_over_start_eV": {"r²SCAN": 0.47, "PBEsol": 0.2, "RPBE": 0.44}, "substitution_energy_eV": {"r²SCAN": 2.4, "PBEsol": 2.6, "RPBE": 2.33}, "barrier_of_the_host's_own_atom_eV": {"r²SCAN": 3.1, "PBEsol": 2.87, "RPBE": 2.85}, "vacancy's_formation_energy_with_no_guest_eV": {"PBEsol": 0.67, "RPBE": 0.39}, "log10_of_the_hop's_rate_per_s": {"100 °C": {"r²SCAN": -8.4, "PBEsol": -4.6, "RPBE": -6.3, "spread": 3.8}, "400 °C": {"r²SCAN": 1.4, "PBEsol": 3.4, "RPBE": 2.5, "spread": 2.0}}, "in_r²SCAN": {"with_no_vacancy": {"distance_from_the_site_Å": 1.0, "neighbours": {"Si": {"count": 4, "shortest_Å": 1.97, "mean_Å": 2.08}, "W": {"count": 1, "shortest_Å": 2.84, "mean_Å": 2.84}}, "charge_e": -1.76, "volume_Å³": 14.9, "moment_μB": 0.0}, "at_the_start": {"neighbours": {"Si": {"count": 4, "shortest_Å": 1.97, "mean_Å": 2.03}, "W": {"count": 1, "shortest_Å": 2.69, "mean_Å": 2.69}}, "charge_e": -1.9, "volume_Å³": 15.9, "moment_μB": 0.0}, "at_the_top": {"neighbours": {"Si": {"count": 3, "shortest_Å": 2.0, "mean_Å": 2.02}}, "charge_e": -1.55, "volume_Å³": 15.9, "moment_μB": 0.0, "atoms_near": "Si 0.70 -0.10 1.87; Si -0.41 -0.96 -1.73; Si -1.62 0.77 0.94; Si 2.01 1.72 0.48; Si -0.83 2.81 -0.08; Si -1.68 -2.54 0.86; W -3.04 -0.75 -0.52; Si -2.50 1.50 -1.63; Si -0.60 1.18 -3.11; Si 1.98 -2.74 -0.68; Si 0.64 2.86 -1.92; Si 3.31 -1.00 0.63; W -0.04 -2.24 2.81"}, "moving_most_across_the_top": "the guest", "at_the_end": {"neighbours": {"Si": {"count": 4, "shortest_Å": 2.01, "mean_Å": 2.13}, "W": {"count": 1, "shortest_Å": 2.19, "mean_Å": 2.19}}, "charge_e": -1.56, "volume_Å³": 14.4, "moment_μB": 0.0}, "jump_Å": 4.66, "neighbours_left_behind": 5, "other_atoms_that_moved_over_1_Å": ["Si 1.6", "W 1.3", "Si 1.2", "Si 1.2", "Si 1.1"], "band": [[0.0, 0.0], [1.1, 0.92], [1.2, 1.15], [1.6, 1.26], [1.9, 0.84], [2.7, 1.62], [3.9, 0.82], [4.4, 0.61], [4.5, 0.76], [5.0, 1.25], [4.7, 0.62]], "band's_warnings": ["neb_end_point"], "other_bands'_tops_eV": ["1.80"], "moved_with_spin": false, "rise_in_the_cell's_pressure_from_start_to_top_GPa": -0.63, "estimated_change_at_a_relaxed_volume_eV": {"barrier": 0.0}}, "notes_on_the_results": {"doubts": ["At the end, the guest lies over 1 Å from its place in the hop of the host's own atom."]}}, {"hop": 2, "cell": 1, "between_sites_of": "W", "left_the_site": "With no vacancy beside it, the guest slid 1.2 Å off the site.", "no_binding": "Beside the vacancy the guest led to an arrangement that is lower for the host's own atom too, and that gain would count as binding.", "doubts": ["At the start, the guest lies over 1 Å from its place in the hop of the host's own atom.", "Some of these results are doubtful; see the notes after them."], "barrier_eV": {"r²SCAN": 1.32, "PBEsol": 1.46, "RPBE": 1.26}, "end_over_start_eV": {"r²SCAN": 0.01, "PBEsol": 0.36, "RPBE": 0.19}, "substitution_energy_eV": {"r²SCAN": 1.15, "PBEsol": 1.06, "RPBE": 1.03}, "barrier_of_the_host's_own_atom_eV": {"r²SCAN": 2.32, "PBEsol": 2.43, "RPBE": 2.23}, "vacancy's_formation_energy_with_no_guest_eV": {"r²SCAN": 2.34, "PBEsol": 2.19, "RPBE": 1.98}, "log10_of_the_hop's_rate_per_s": {"100 °C": {"r²SCAN": -4.9, "PBEsol": -6.9, "RPBE": -4.2, "spread": 2.7}, "400 °C": {"r²SCAN": 3.3, "PBEsol": 2.2, "RPBE": 3.7, "spread": 1.5}}, "in_r²SCAN": {"with_no_vacancy": {"distance_from_the_site_Å": 1.2, "neighbours": {"Si": {"count": 3, "shortest_Å": 2.08, "mean_Å": 2.1}, "W": {"count": 2, "shortest_Å": 2.29, "mean_Å": 2.32}}, "charge_e": -1.51, "volume_Å³": 12.1, "moment_μB": 0.0}, "at_the_start": {"neighbours": {"Si": {"count": 4, "shortest_Å": 2.09, "mean_Å": 2.2}, "W": {"count": 2, "shortest_Å": 2.33, "mean_Å": 2.34}}, "charge_e": -1.14, "volume_Å³": 10.9, "moment_μB": 0.0}, "at_the_top": {"neighbours": {"Si": {"count": 4, "shortest_Å": 1.97, "mean_Å": 2.03}, "W": {"count": 1, "shortest_Å": 2.29, "mean_Å": 2.29}}, "charge_e": -1.97, "volume_Å³": 14.7, "moment_μB": 0.0}, "moving_most_across_the_top": "Si, 2.1 Å from the guest", "at_the_end": {"neighbours": {"Si": {"count": 5, "shortest_Å": 1.95, "mean_Å": 2.11}}, "charge_e": -2.04, "volume_Å³": 14.5, "moment_μB": 0.0}, "jump_Å": 4.21, "neighbours_left_behind": 5, "other_atoms_that_moved_over_1_Å": [], "band": [[0.0, 0.0], [1.3, 0.27], [2.1, 1.31], [2.4, 0.98], [2.9, 0.68], [3.4, 1.21], [3.9, 1.12], [4.0, 0.52], [3.3, 0.61], [3.4, 1.0], [4.2, 0.09]], "other_bands'_tops_eV": ["1.36"], "moved_with_spin": false, "rise_in_the_cell's_pressure_from_start_to_top_GPa": 0.7, "estimated_change_at_a_relaxed_volume_eV": {"barrier": 0.02}}, "notes_on_the_results": {"doubts": ["At the end, the guest lies over 1 Å from its place in the hop of the host's own atom."]}}, {"hop": 3, "cell": 2, "between_sites_of": "W", "barrier_eV": {"r²SCAN": 1.06, "PBEsol": 1.05, "RPBE": 0.98}, "end_over_start_eV": {"r²SCAN": 0.99, "PBEsol": 0.91, "RPBE": 0.8}, "substitution_energy_eV": {"r²SCAN": 1.15, "PBEsol": 1.29, "RPBE": 1.2}, "binding_to_the_vacancy_eV": {"r²SCAN": 0.41, "PBEsol": 0.28, "RPBE": 0.33}, "activation_over_the_host's_own_atom_eV": {"r²SCAN": -0.77, "PBEsol": -0.82, "RPBE": -0.81}, "barrier_of_the_host's_own_atom_eV": {"r²SCAN": 1.42, "PBEsol": 1.6, "RPBE": 1.46}, "vacancy's_formation_energy_with_no_guest_eV": {"PBEsol": 1.51, "RPBE": 1.26}, "log10_of_the_hop's_rate_per_s": {"100 °C": {"r²SCAN": -1.4, "PBEsol": -1.4, "RPBE": -0.3, "spread": 1.1}, "400 °C": {"r²SCAN": 5.2, "PBEsol": 5.2, "RPBE": 5.8, "spread": 0.6}}, "in_r²SCAN": {"with_no_vacancy": {"distance_from_the_site_Å": 0.9, "neighbours": {"Si": {"count": 4, "shortest_Å": 2.03, "mean_Å": 2.17}, "W": {"count": 3, "shortest_Å": 2.36, "mean_Å": 2.64}}, "charge_e": -1.3, "volume_Å³": 12.2, "moment_μB": 0.0}, "at_the_start": {"neighbours": {"Si": {"count": 4, "shortest_Å": 2.1, "mean_Å": 2.13}, "W": {"count": 2, "shortest_Å": 2.37, "mean_Å": 2.47}}, "charge_e": -1.41, "volume_Å³": 13.2, "moment_μB": 0.0, "atoms_near": "Si -0.05 -0.37 2.06; Si -1.74 0.06 -1.25; Si 0.00 -2.11 -0.41; Si -0.63 2.04 -0.23; W 1.43 1.55 1.06; W -2.15 -1.12 0.85; Si 0.41 -0.99 -2.59; Si 3.14 -0.06 0.36; Si -2.58 1.50 1.25"}, "at_the_top": {"neighbours": {"Si": {"count": 5, "shortest_Å": 2.08, "mean_Å": 2.18}, "W": {"count": 1, "shortest_Å": 2.7, "mean_Å": 2.7}}, "charge_e": -1.46, "volume_Å³": 13.1, "moment_μB": 0.0, "atoms_near": "Si 2.04 0.38 -0.01; Si 0.33 -1.48 -1.46; Si -0.94 1.93 -0.48; Si 1.09 -1.05 1.64; Si -1.81 -1.33 0.27; Si -1.64 0.86 1.61; W 0.80 1.31 -2.22; W 2.56 -2.10 -0.39; Si -1.55 0.79 -2.95; Si 1.96 2.85 -0.67; Si -1.30 -2.50 2.23"}, "moving_most_across_the_top": "Si, 2.2 Å from the guest", "at_the_end": {"neighbours": {"Si": {"count": 5, "shortest_Å": 2.02, "mean_Å": 2.1}, "W": {"count": 1, "shortest_Å": 2.49, "mean_Å": 2.49}}, "charge_e": -1.95, "volume_Å³": 13.8, "moment_μB": 0.0}, "jump_Å": 3.94, "neighbours_left_behind": 6, "other_atoms_that_moved_over_1_Å": [], "band": [[0.0, 0.0], [0.2, 0.14], [0.9, 0.24], [1.2, 0.29], [2.0, 0.71], [2.4, 0.35], [2.5, 0.45], [3.1, 1.04], [3.6, 0.98], [3.8, 1.12], [3.9, 1.06]], "other_bands'_tops_eV": ["1.86"], "moved_with_spin": false, "rise_in_the_cell's_pressure_from_start_to_top_GPa": 0.4, "estimated_change_at_a_relaxed_volume_eV": {"barrier": 0.01}}, "notes_on_the_results": {"doubts": ["At the end, a host atom lies over 1 Å from its place in the hop of the host's own atom."]}}, {"hop": 4, "cell": 3, "between_sites_of": "W", "no_binding": "The guest's places with and without the vacancy are 1.2 Å apart, so the difference between two sites might count as binding.", "doubts": ["At the start, the guest lies over 1 Å from its place in the hop of the host's own atom.", "Some of these results are doubtful; see the notes after them."], "barrier_eV": {"r²SCAN": 0.39, "PBEsol": 0.44, "RPBE": 0.38}, "end_over_start_eV": {"r²SCAN": -0.15, "PBEsol": 0.1, "RPBE": -0.05}, "substitution_energy_eV": {"r²SCAN": 2.61, "PBEsol": 2.53, "RPBE": 2.42}, "barrier_of_the_host's_own_atom_eV": {"r²SCAN": 2.56, "PBEsol": 2.48, "RPBE": 2.4}, "vacancy's_formation_energy_with_no_guest_eV": {"r²SCAN": 1.39, "PBEsol": 1.53, "RPBE": 1.28}, "log10_of_the_hop's_rate_per_s": {"100 °C": {"r²SCAN": 7.6, "PBEsol": 7.0, "RPBE": 7.7, "spread": 0.7}, "400 °C": {"r²SCAN": 10.2, "PBEsol": 9.9, "RPBE": 10.3, "spread": 0.4}}, "in_r²SCAN": {"with_no_vacancy": {"distance_from_the_site_Å": 0.7, "neighbours": {"Si": {"count": 6, "shortest_Å": 2.04, "mean_Å": 2.18}, "W": {"count": 1, "shortest_Å": 2.48, "mean_Å": 2.48}}, "charge_e": -1.52, "volume_Å³": 11.9, "moment_μB": 0.0}, "at_the_start": {"neighbours": {"Si": {"count": 5, "shortest_Å": 1.96, "mean_Å": 2.11}, "W": {"count": 1, "shortest_Å": 2.38, "mean_Å": 2.38}}, "charge_e": -1.98, "volume_Å³": 13.4, "moment_μB": 0.0, "atoms_near": "Si 1.13 -1.42 0.76; Si -0.15 0.37 2.03; Si -2.02 0.11 -0.47; Si 0.58 1.41 -1.42; Si 0.09 -0.94 -2.14; W 2.09 0.99 0.56; Si -1.34 -2.80 -0.64; Si -1.91 2.46 -0.80; Si 2.63 0.05 -1.98; Si 0.24 2.61 2.29; Si -1.71 -2.61 1.70; W 0.35 3.54 -0.02"}, "at_the_top": {"neighbours": {"Si": {"count": 4, "shortest_Å": 1.97, "mean_Å": 2.05}}, "charge_e": -1.93, "volume_Å³": 14.0, "moment_μB": 0.0, "atoms_near": "Si 1.75 -0.83 0.38; Si 0.35 0.84 1.76; Si -1.70 0.65 -0.94; Si -0.55 -1.87 -0.97; Si 0.89 1.82 -1.70; Si -1.18 -2.08 1.34; Si 0.61 -0.31 -2.73; W 2.62 1.52 0.15; Si -2.91 0.38 1.04; Si -1.39 3.00 -1.17; Si 0.86 -2.36 2.50; W -1.84 -0.87 -2.94"}, "moving_most_across_the_top": "the guest", "at_the_end": {"neighbours": {"Si": {"count": 5, "shortest_Å": 1.97, "mean_Å": 2.09}}, "charge_e": -2.04, "volume_Å³": 14.9, "moment_μB": 0.0}, "jump_Å": 2.35, "neighbours_left_behind": 4, "other_atoms_that_moved_over_1_Å": ["Si 1.2", "Si 1.2", "Si 1.1"], "band": [[0.0, 0.0], [0.2, 0.12], [0.8, 0.46], [1.6, -0.15], [1.9, -0.37], [1.9, -0.33], [2.1, -0.3], [2.3, 0.32], [2.3, 0.05], [2.4, -0.19]], "band's_warnings": ["neb_end_point"], "other_bands'_tops_eV": ["0.92"], "moved_with_spin": false, "rise_in_the_cell's_pressure_from_start_to_top_GPa": -0.01, "estimated_change_at_a_relaxed_volume_eV": {"barrier": 0.0}}, "notes_on_the_results": {"doubts": ["At the end, the guest lies over 1 Å from its place in the hop of the host's own atom."]}}], "run_times": ["r²SCAN relaxations and elastic bands in our DFT code, for a hop into a vacancy, 4 runs (107 atoms): 31 to 55 s each on one H200.", "searches for lower electronic states, and single points in r²SCAN, PBEsol and RPBE, in our DFT code, 6 runs (107 to 108 atoms): 21 to 77 s each on one H200.", "a search for paths on the learned potential PET-MAD-S 1.6, 4 runs (107 atoms): 592 to 665 s each on 4 vCPUs (Intel Xeon).", "r²SCAN relaxations and elastic bands in our DFT code, for a hop into a vacancy, 4 runs (107 atoms): 79 to 131 s each on one H100.", "searches for lower electronic states, and single points in r²SCAN, PBEsol and RPBE, in our DFT code, 9 runs (107 to 108 atoms): 24 to 94 s each on one H100.", "r²SCAN relaxations in our DFT code, of a guest on the host's site, 4 runs (108 atoms): 120 to 187 s each on 8 vCPUs (AMD EPYC 9755).", "r²SCAN relaxation of an element's crystal in our DFT code, 2 runs (1 to 12 atoms): 8 to 9 s each on 8 vCPUs (AMD EPYC).", "PBEsol relaxation of an element's crystal in our DFT code, 2 runs (1 to 12 atoms): 7 s each on 8 vCPUs (AMD EPYC).", "RPBE relaxation of an element's crystal in our DFT code, 2 runs (1 to 12 atoms): 7 to 8 s each on 8 vCPUs (AMD EPYC)."]}